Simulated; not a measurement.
{"material": "K₀.₅Na₀.₅SbO₃/K₀.₅Na₀.₅TaO₃ on K₀.₅Na₀.₅SbO₃(001)", "family": "junctions of perovskite oxides", "design": {"substrate": "K0.5Na0.5SbO3", "face": "001", "first": "K0.5Na0.5SbO3", "second": "K0.5Na0.5TaO3"}, "junction": "K₀.₅Na₀.₅SbO₃/K₀.₅Na₀.₅TaO₃ on K₀.₅Na₀.₅SbO₃(001)", "structure": "perovskite", "substrate": "K₀.₅Na₀.₅SbO₃", "face": "(001)", "method": {"program": "dft", "version": "0.2.0 for most permittivities and relaxations of superlattices", "settings": "PAW at 520 eV. Each layer is relaxed in r²SCAN as a strained bulk crystal. Its band edges are those of a dielectric-dependent hybrid, which is PBE0 with its share of exact exchange set once to the inverse of the layer's electronic permittivity in r²SCAN. r²SCAN adds the shifts from a finer k-mesh and from spin–orbit coupling. The potentials at the atoms of an r²SCAN superlattice line up the two layers, whose middles are held while the interfaces relax, and the barriers are the mean of its two interfaces'."}, "check_against_measurements": {"summary": "The barrier for holes was compared with five measured junctions (Schafranek et al., 2011; Treske et al., 2015; Baniecki et al., 2017; Kim et al., 2019; Hoffmann et al., 2026), which are too few for a verdict. Two of the five are photoemission values that their authors think 0.3 and 0.4 eV too small, and two more junctions were left out since laboratories disagree. Its mean error was 0.58 eV in a value, more than the measured values' mean size of 0.34 eV, and 0.43 eV in a change between two junctions, which beats predicting no change (0.73 eV) only through one of the five. Two barriers calculated as 1.1 eV were measured as 0.16 and 0.30 eV, and one calculated as −0.54 eV as 0.15 eV. HSE06, which hadn't been chosen beforehand, did better on the same five, with 0.37 eV in a value and 0.16 eV in a change. The barrier for electrons did worse than predicting no change, with a mean error of 1.2 eV on six junctions, whose values were derived from valence offsets and gaps, or from tunnelling fits that their authors call underestimates (Kim et al., 2017 and 2019; Cho et al., 2021). Alloys and the gaps are unchecked.", "properties": {"barrier for holes": {"bar": "missed, with too few cases, an error in a change of 0.43 eV, against a bar of 0.35 and 0.73 for predicting no change, and an error in a value of 0.58 eV, against a bar of 0.17", "least_change_taken_as_resolved": "0.75 eV"}}, "failed": {"barrier for electrons": "an error in a change of 0.83 eV, against a bar of 0.13 and 0.27 for predicting no change"}}, "warnings": "An alloy is one small ordered cell, the interfaces are undoped, and the atoms don't vibrate. Whether a layer could be grown, or would relax its strain, separate or take another structure, is untested. Each bulk layer keeps a centre of inversion, so a ferroelectric is calculated unpolarised. The superlattice's free planes can polarise. In five junctions with a titanate, barring their moves in the plane changed the r²SCAN line-up by up to 0.05 eV. Relaxed in the DFT code's r²SCAN, eleven alloys' lattice constants lay from 0.1% below to 0.8% above the interpolated ones, so an alloy's strains can be out by that much. Two B cations in equal amounts are in rock-salt order, whose gap may be far from a random alloy's. The layers share an AO plane at one interface and a BO₂ plane at the other, and the barriers are the mean of the two. Those planes leave no charge even where the cations' valences differ, so any electron gas is left out.", "definitions": "The barrier for electrons is the second layer's conduction edge less the first's, and that for holes is the first's valence edge less the second's. Of the four methods, the last is the result, and the only one that the check against measurements speaks of. The substrate only sets the lattice in the plane. Strain is positive under tension, against a lattice that in an alloy is interpolated linearly between calculated ones.", "barriers_from_the_first_layer_into_the_second_eV": {"r²SCAN": {"electrons": 1.701, "holes": -0.036}, "HSE06": {"electrons": 2.039, "holes": -0.229}, "dielectric-dependent hybrid": {"electrons": 1.989, "holes": -0.402}, "that hybrid with spin–orbit coupling": {"electrons": 1.839, "holes": -0.397}}, "calculated_alignment": "staggered (type II)", "layers": [{"material": "K₀.₅Na₀.₅SbO₃", "is_an_ordered_model_of_an_alloy": true, "strains_along_the_cell_vectors_in_the_plane_percent": [0.0, 0.0], "principal_strains_in_the_plane_percent": [0.0, 0.0], "strain_along_the_growth_percent": 0.74, "mean_bonds_A": {"Sb–O": 1.981}, "mean_B_O_B_angles_degrees": {"in the plane": 161.7, "across the plane": 162.4}, "electronic_permittivity_r2scan": 4.18, "share_of_exact_exchange": 0.239, "orbitals_of_the_edges_r2scan": {"valence": {"O 2p": 0.999}, "conduction": {"O 2s": 0.153, "O 2p": 0.484, "Sb 5s": 0.333, "K 4s": 0.013, "Na 3s": 0.015}}, "gap_eV": {"r²SCAN": 1.149, "HSE06": 1.96, "dielectric-dependent hybrid": 2.571, "that hybrid with spin–orbit coupling": 2.577}, "structure_before_relaxing_A": {"symbols": ["O", "O", "O", "O", "O", "O", "O", "O", "O", "O", "O", "O", "Sb", "Sb", "Sb", "Sb", "K", "Na", "K", "Na"], "cell": [[5.516, 0.0, 0.0], [0.0, 5.516, 0.0], [0.0, 0.0, 7.801]], "positions": [[1.2411, 1.5169, -0.19502], [3.9991, 1.2411, 0.19502], [1.5169, 4.2749, -0.19502], [4.2749, 3.9991, 0.19502], [0.275807, 0.0, 1.95025], [2.482193, 2.758, 1.95025], [1.2411, 1.5169, 4.09552], [3.9991, 1.2411, 3.70548], [1.5169, 4.2749, 4.09552], [4.2749, 3.9991, 3.70548], [-0.275807, 0.0, 5.85075], [3.033807, 2.758, 5.85075], [0.0, 0.0, 0.0], [2.758, 2.758, 0.0], [0.0, 0.0, 3.9005], [2.758, 2.758, 3.9005], [2.758, 0.0, 1.95025], [0.0, 2.758, 1.95025], [2.758, 0.0, 5.85075], [0.0, 2.758, 5.85075]]}, "structure_after_relaxing_A": {"symbols": ["O", "O", "O", "O", "O", "O", "O", "O", "O", "O", "O", "O", "Sb", "Sb", "Sb", "Sb", "K", "Na", "K", "Na"], "cell": [[5.516, 0.0, 0.0], [0.0, 5.516, 0.0], [0.0, 0.0, 7.858382]], "positions": [[1.177326, 1.580605, 7.575973], [3.976721, 1.218639, 0.000683], [1.539279, 4.297361, 7.857699], [4.338674, 3.935395, 0.282408], [0.14704, 0.265925, 1.964595], [2.491161, 2.611451, 1.964595], [1.177326, 1.580605, 4.211599], [3.976721, 1.218639, 3.928508], [1.539279, 4.297361, 3.929873], [4.338674, 3.935395, 3.646782], [5.36896, -0.265925, 5.893786], [3.024839, 2.904549, 5.893786], [-0.0, 0.0, 0.0], [2.758, 2.758, 0.0], [-0.0, 0.0, 3.929191], [2.758, 2.758, 3.929191], [2.802361, -0.045026, 1.964595], [0.058822, 2.700937, 1.964595], [2.713639, 0.045026, 5.893786], [-0.058822, 2.815063, 5.893786]]}}, {"material": "K₀.₅Na₀.₅TaO₃", "is_an_ordered_model_of_an_alloy": true, "strains_along_the_cell_vectors_in_the_plane_percent": [-0.92, -0.92], "principal_strains_in_the_plane_percent": [-0.92, -0.92], "strain_along_the_growth_percent": 1.4, "mean_bonds_A": {"Ta–O": 1.973}, "mean_B_O_B_angles_degrees": {"in the plane": 167.4, "across the plane": 180.0}, "electronic_permittivity_r2scan": 4.78, "share_of_exact_exchange": 0.209, "orbitals_of_the_edges_r2scan": {"valence": {"O 2p": 0.999}, "conduction": {"O 2p": 0.013, "Ta 5d": 0.987}}, "gap_eV": {"r²SCAN": 2.814, "HSE06": 3.77, "dielectric-dependent hybrid": 4.159, "that hybrid with spin–orbit coupling": 4.019}, "structure_before_relaxing_A": {"symbols": ["O", "O", "O", "O", "O", "O", "O", "O", "O", "O", "O", "O", "Ta", "Ta", "Ta", "Ta", "K", "Na", "K", "Na"], "cell": [[5.516, 0.0, 0.0], [0.0, 5.516, 0.0], [0.0, 0.0, 7.916595]], "positions": [[1.2411, 1.5169, -0.197913], [3.9991, 1.2411, 0.197913], [1.5169, 4.2749, -0.197913], [4.2749, 3.9991, 0.197913], [0.275803, 0.0, 1.979149], [2.482197, 2.758, 1.979149], [1.5169, 1.2411, 4.156211], [4.2749, 1.5169, 3.760384], [1.2411, 3.9991, 4.156211], [3.9991, 4.2749, 3.760384], [-0.275803, 0.0, 5.937446], [3.033803, 2.758, 5.937446], [0.0, 0.0, 0.0], [2.758, 2.758, 0.0], [0.0, 0.0, 3.958298], [2.758, 2.758, 3.958298], [2.758, 0.0, 1.979149], [0.0, 2.758, 1.979149], [2.758, 0.0, 5.937446], [0.0, 2.758, 5.937446]]}, "structure_after_relaxing_A": {"symbols": ["O", "O", "O", "O", "O", "O", "O", "O", "O", "O", "O", "O", "Ta", "Ta", "Ta", "Ta", "K", "Na", "K", "Na"], "cell": [[5.516, 0.0, 0.0], [0.0, 5.516, 0.0], [0.0, -2.3e-05, 7.983113]], "positions": [[1.213241, 1.544735, 7.98267], [3.999453, 1.241456, 0.000346], [1.516547, 4.274521, 7.982767], [4.302759, 3.971241, 0.000443], [0.000451, -6e-06, 1.995778], [2.757337, 2.757994, 1.995778], [1.516547, 1.241444, 3.991902], [4.302759, 1.544747, 3.991113], [1.213241, 3.97123, 3.991999], [3.999453, 4.274533, 3.991211], [5.515549, -1.8e-05, 5.987335], [2.758663, 2.757982, 5.987335], [0.0, 0.0, -0.0], [2.758, 2.758, -0.0], [0.0, -1.2e-05, 3.991556], [2.758, 2.757988, 3.991556], [2.758022, -6e-06, 1.995778], [0.000229, 2.757994, 1.995778], [2.757978, -1.8e-05, 5.987335], [-0.000229, 2.757982, 5.987335]]}}], "superlattice": {"thicknesses_A": {"K₀.₅Na₀.₅SbO₃": 21.6, "K₀.₅Na₀.₅TaO₃": 25.9}, "atoms_held": [1, 3, 6, 8, 11, 14, 17, 20, 23, 26, 29, 31, 34, 36, 39, 42, 45, 48, 51, 53, 56, 59, 63, 66, 70, 73, 76, 79, 82, 85, 89, 92, 95, 98, 102, 105, 108, 111, 115, 118], "structure_before_relaxing_A": {"symbols": ["O", "O", "O", "O", "O", "O", "O", "O", "O", "O", "O", "O", "O", "O", "O", "O", "O", "O", "O", "O", "O", "O", "O", "O", "O", "O", "O", "O", "O", "O", "O", "O", "O", "Sb", "Sb", "Sb", "Sb", "Sb", "Sb", "Sb", "Sb", "Sb", "Sb", "Sb", "K", "K", "K", "Na", "Na", "Na", "K", "K", "Na", "Na", "Na", "O", "O", "O", "O", "O", "O", "O", "O", "O", "O", "O", "O", "O", "O", "O", "O", "O", "O", "O", "O", "O", "O", "O", "O", "O", "O", "O", "O", "O", "O", "O", "O", "O", "O", "O", "O", "O", "O", "O", "Ta", "Ta", "Ta", "Ta", "Ta", "Ta", "Ta", "Ta", "Ta", "Ta", "Ta", "Ta", "Ta", "K", "K", "K", "Na", "Na", "Na", "K", "K", "K", "K", "Na", "Na", "Na"], "cell": [[5.516, 0.0, 0.0], [0.0, 5.516, 0.0], [0.0, -7.5e-05, 47.555668]], "positions": [[1.177326, 1.58053, 47.273259], [1.177326, 1.580605, 7.575973], [1.177326, 1.580605, 15.434355], [3.976721, 1.218639, 7.859065], [3.976721, 1.218639, 15.717447], [1.539279, 4.297286, 47.554985], [1.539279, 4.297361, 7.857699], [1.539279, 4.297361, 15.716081], [4.338674, 3.935395, 8.14079], [4.338674, 3.935395, 15.999172], [0.14704, 0.265925, 1.964595], [0.14704, 0.265925, 9.822977], [0.14704, 0.265925, 17.681359], [2.491161, 2.611451, 1.964595], [2.491161, 2.611451, 9.822977], [2.491161, 2.611451, 17.681359], [1.177326, 1.580605, 4.211599], [1.177326, 1.580605, 12.069981], [1.177326, 1.580605, 19.928363], [3.976721, 1.218639, 3.928508], [3.976721, 1.218639, 11.78689], [3.976721, 1.218639, 19.645272], [1.539279, 4.297361, 3.929873], [1.539279, 4.297361, 11.788255], [1.539279, 4.297361, 19.646637], [4.338674, 3.935395, 3.646782], [4.338674, 3.935395, 11.505164], [4.338674, 3.935395, 19.363546], [5.36896, 5.250075, 5.893786], [5.36896, 5.250075, 13.752168], [3.024839, 2.904549, 5.893786], [3.024839, 2.904549, 13.752168], [3.024839, 2.904549, 21.61055], [-0.0, -0.0, 0.0], [-0.0, -0.0, 7.858382], [-0.0, -0.0, 15.716764], [2.758, 2.758, 7.858382], [2.758, 2.758, 15.716764], [-0.0, -0.0, 3.929191], [-0.0, -0.0, 11.787573], [-0.0, -0.0, 19.645955], [2.758, 2.758, 3.929191], [2.758, 2.758, 11.787573], [2.758, 2.758, 19.645955], [2.802361, 5.470974, 1.964595], [2.802361, 5.470974, 9.822977], [2.802361, 5.470974, 17.681359], [0.058822, 2.700937, 1.964595], [0.058822, 2.700937, 9.822977], [0.058822, 2.700937, 17.681359], [2.713639, 0.045026, 5.893786], [2.713639, 0.045026, 13.752168], [5.457178, 2.815063, 5.893786], [5.457178, 2.815063, 13.752168], [5.457178, 2.815063, 21.61055], [1.213241, 1.544753, 23.605886], [1.213241, 1.54473, 31.588999], [1.213241, 1.544707, 39.572112], [3.999453, 1.241451, 23.606675], [3.999453, 1.241428, 31.589788], [3.999453, 1.241405, 39.572901], [3.999453, 1.241456, 0.000346], [1.516547, 4.274539, 23.605983], [1.516547, 4.274516, 31.589096], [1.516547, 4.274493, 39.572209], [4.302759, 3.971236, 23.606772], [4.302759, 3.971213, 31.589885], [4.302759, 3.97119, 39.572998], [4.302759, 3.971241, 0.000443], [0.000451, -1.1e-05, 25.602107], [0.000451, -3.4e-05, 33.58522], [0.000451, -5.7e-05, 41.568333], [2.757337, 2.757989, 25.602107], [2.757337, 2.757966, 33.58522], [2.757337, 2.757943, 41.568333], [1.516547, 1.241439, 27.598231], [1.516547, 1.241416, 35.581344], [1.516547, 1.241393, 43.564457], [4.302759, 1.544742, 27.597442], [4.302759, 1.544719, 35.580555], [4.302759, 1.544696, 43.563668], [1.213241, 3.971225, 27.598328], [1.213241, 3.971202, 35.581441], [1.213241, 3.971179, 43.564554], [3.999453, 4.274528, 27.59754], [3.999453, 4.274505, 35.580653], [3.999453, 4.274482, 43.563766], [5.515549, -0.0, 21.610551], [5.515549, -2.3e-05, 29.593664], [5.515549, -4.6e-05, 37.576777], [5.515549, -6.9e-05, 45.55989], [2.758663, 2.757977, 29.593664], [2.758663, 2.757954, 37.576777], [2.758663, 2.757931, 45.55989], [-0.0, -5e-06, 23.606329], [-0.0, -2.8e-05, 31.589442], [-0.0, -5.1e-05, 39.572555], [2.758, 2.757995, 23.606329], [2.758, 2.757972, 31.589442], [2.758, 2.757949, 39.572555], [2.758, 2.758, 0.0], [-0.0, -1.7e-05, 27.597885], [-0.0, -4e-05, 35.580998], [-0.0, -6.3e-05, 43.564111], [2.758, 2.757983, 27.597885], [2.758, 2.75796, 35.580998], [2.758, 2.757937, 43.564111], [2.758022, -1.1e-05, 25.602107], [2.758022, -3.4e-05, 33.58522], [2.758022, -5.7e-05, 41.568333], [0.000229, 2.757989, 25.602107], [0.000229, 2.757966, 33.58522], [0.000229, 2.757943, 41.568333], [2.757978, -0.0, 21.610551], [2.757978, -2.3e-05, 29.593664], [2.757978, -4.6e-05, 37.576777], [2.757978, -6.9e-05, 45.55989], [5.515771, 2.757977, 29.593664], [5.515771, 2.757954, 37.576777], [5.515771, 2.757931, 45.55989]]}, "structure_after_relaxing_A": {"symbols": ["O", "O", "O", "O", "O", "O", "O", "O", "O", "O", "O", "O", "O", "O", "O", "O", "O", "O", "O", "O", "O", "O", "O", "O", "O", "O", "O", "O", "O", "O", "O", "O", "O", "Sb", "Sb", "Sb", "Sb", "Sb", "Sb", "Sb", "Sb", "Sb", "Sb", "Sb", "K", "K", "K", "Na", "Na", "Na", "K", "K", "Na", "Na", "Na", "O", "O", "O", "O", "O", "O", "O", "O", "O", "O", "O", "O", "O", "O", "O", "O", "O", "O", "O", "O", "O", "O", "O", "O", "O", "O", "O", "O", "O", "O", "O", "O", "O", "O", "O", "O", "O", "O", "O", "Ta", "Ta", "Ta", "Ta", "Ta", "Ta", "Ta", "Ta", "Ta", "Ta", "Ta", "Ta", "Ta", "K", "K", "K", "Na", "Na", "Na", "K", "K", "K", "K", "Na", "Na", "Na"], "cell": [[5.516, 0.0, 0.0], [0.0, 5.516, 0.0], [0.0, -7.5e-05, 47.555668]], "positions": [[1.261594, 1.494611, 47.378554], [1.177326, 1.580605, 7.575973], [1.175914, 1.581917, 15.440708], [3.976721, 1.218639, 7.859065], [3.974305, 1.215318, 15.719087], [1.461621, 4.225943, 47.542431], [1.539279, 4.297361, 7.857699], [1.54298, 4.299901, 15.717775], [4.338674, 3.935395, 8.14079], [4.342071, 3.931774, 15.99987], [0.107165, 0.22943, 1.956244], [0.14704, 0.265925, 9.822977], [0.13787, 0.254555, 17.684546], [2.60936, 2.653182, 1.963769], [2.491161, 2.611451, 9.822977], [2.502695, 2.620371, 17.684672], [1.169375, 1.590402, 4.174456], [1.177326, 1.580605, 12.069981], [1.168669, 1.588541, 19.904421], [3.970467, 1.211329, 3.93205], [3.976721, 1.218639, 11.78689], [3.967693, 1.21049, 19.666151], [1.546763, 4.306393, 3.900621], [1.539279, 4.297361, 11.788255], [1.547346, 4.306315, 19.666344], [4.347895, 3.932607, 3.664069], [4.338674, 3.935395, 11.505164], [4.34924, 3.924167, 19.418613], [5.379416, 5.252935, 5.892675], [5.36896, 5.250075, 13.752168], [3.014666, 2.904683, 5.893244], [3.024839, 2.904549, 13.752168], [2.914114, 2.85264, 21.624042], [0.004636, 0.005044, -0.020917], [0.0, 0.0, 7.858382], [-0.000161, -0.001442, 15.71798], [2.758, 2.758, 7.858382], [2.759063, 2.75803, 15.718028], [-0.001746, 0.000436, 3.925184], [0.0, 0.0, 11.787573], [0.001709, 0.001358, 19.651274], [2.762118, 2.761542, 3.929592], [2.758, 2.758, 11.787573], [2.755214, 2.755359, 19.651724], [2.796947, 5.492145, 1.929582], [2.802361, 5.470974, 9.822977], [2.803389, 5.470059, 17.690754], [0.04682, 2.708711, 1.958139], [0.058822, 2.700937, 9.822977], [0.057765, 2.697955, 17.694116], [2.710353, 0.044891, 5.88914], [2.713639, 0.045026, 13.752168], [5.457489, 2.81456, 5.886965], [5.457178, 2.815063, 13.752168], [5.472901, 2.798151, 21.627752], [1.243144, 1.515375, 23.498452], [1.213241, 1.54473, 31.588999], [1.210092, 1.548012, 39.556164], [4.026498, 1.262736, 23.625419], [3.999453, 1.241428, 31.589788], [3.998342, 1.241979, 39.568561], [4.057554, 1.301268, -0.047589], [1.497399, 4.2498, 23.625861], [1.516547, 4.274516, 31.589096], [1.514548, 4.275715, 39.575529], [4.285637, 3.988846, 23.749094], [4.302759, 3.971213, 31.589885], [4.300264, 3.975308, 39.588283], [4.256045, 4.029774, 0.118793], [0.043361, 0.069244, 25.602276], [0.000451, -3.4e-05, 33.58522], [0.01556, 0.030346, 41.572184], [2.689414, 2.714315, 25.60193], [2.757337, 2.757966, 33.58522], [2.74352, 2.733621, 41.563675], [1.516872, 1.240852, 27.638147], [1.516547, 1.241416, 35.581344], [1.504632, 1.254069, 43.609787], [4.296856, 1.542967, 27.597065], [4.302759, 1.544719, 35.580555], [4.295562, 1.533712, 43.570165], [1.21474, 3.97671, 27.597178], [1.213241, 3.971202, 35.581441], [1.224419, 3.977087, 43.542577], [4.007028, 4.266626, 27.55934], [3.999453, 4.274505, 35.580653], [4.004549, 4.268716, 43.502657], [5.420743, -0.157299, 21.624206], [5.504588, -0.008715, 29.593069], [5.515549, -4.6e-05, 37.576777], [5.469174, -0.101092, 45.552198], [2.766924, 2.769084, 29.592996], [2.758663, 2.757954, 37.576777], [2.825838, 2.820266, 45.550837], [-0.00858, -0.004506, 23.611845], [0.0, -2.8e-05, 31.589442], [0.000524, 0.003327, 39.573009], [2.759722, 2.764657, 23.612401], [2.758, 2.757972, 31.589442], [2.756541, 2.757395, 39.572363], [2.753503, 2.754327, -0.019633], [0.002424, 0.004215, 27.596472], [0.0, -4e-05, 35.580998], [-0.001121, -0.004952, 43.564167], [2.753292, 2.755109, 27.597052], [2.758, 2.75796, 35.580998], [2.763017, 2.761129, 43.559076], [2.761866, -0.00454, 25.603298], [2.758022, -3.4e-05, 33.58522], [2.754144, 0.003279, 41.56759], [0.01322, 2.741327, 25.602637], [0.000229, 2.757966, 33.58522], [0.002534, 2.752691, 41.56893], [2.724457, 0.032852, 21.653234], [2.7622, -0.004181, 29.593249], [2.757978, -4.6e-05, 37.576777], [2.756445, 0.0029, 45.552501], [5.513586, 2.760126, 29.59222], [5.515771, 2.757954, 37.576777], [5.505189, 2.776956, 45.544923]]}}, "run_times": ["r²SCAN relaxation of a strained layer in the DFT code, 4 runs (20 atoms): 32 to 72 s each on 16 vCPUs (Intel Xeon).", "r²SCAN bands and permittivity of a strained layer in the DFT code, 2 runs (20 atoms): 80 to 106 s each on 16 vCPUs (Intel Xeon).", "r²SCAN, HSE06, dielectric-dependent hybrid and spin–orbit levels of a strained layer in the DFT code, 2 runs (20 atoms): 172 to 198 s each on 16 vCPUs (Intel Xeon).", "r²SCAN relaxation of the superlattice (120 atoms): 160 s on 16 vCPUs (Intel Xeon)."]}